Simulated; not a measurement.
{"formula": "Pd2Au3Bi2", "space_group": "P-1", "property": "Bader charges", "method": {"name": "r²SCAN, with Bader's analysis of the density", "program": "our DFT code", "known_error": "In our tests on over 100 crystals, our DFT code's and VASP's mean charges of an element differed by 0.01 e in the median, and by about 0.3 e at most, in perchlorates, where our DFT code's match a calculation with all the electrons."}, "notes": ["Sites are numbered by element in the order of the structure's list, and are given only where an element's atoms differ by 0.05 e or more.", "A Bader charge is not an oxidation state: in a salt it's usually smaller, and in an alloy it also counts how the atoms share the space.", "Our own script averages the atoms' charges, and gives any maximum of the density on a bond between two like atoms of a non-metal or metalloid to those atoms.", "Electrons between the atoms, as in an electride, count as an atom's unless the density has a maximum there.", "The values leave out spin–orbit coupling."], "structure": {"cell": {"a": 4.356, "b": 5.384, "c": 6.703, "alpha": 104.34, "beta": 94.1, "gamma": 107.74}, "sites": [["Pd", "2i", 0.1554, 0.2501, 0.4446], ["Au", "1a", 0, 0, 0], ["Au", "2i", 0.357, 0.6892, 0.8172], ["Bi", "2i", 0.3028, 0.7249, 0.2791]], "relaxed_in": "r²SCAN", "starting_structure": "a calculated one from the Alexandria database"}, "values": {"mean_charges_e": {"Pd": -0.21, "Au": -0.3, "Bi": 0.66}, "charges_of_unlike_sites_e": {"Au1": -0.23, "Au2": -0.33}, "mean_basin_volumes_Å3": {"Pd": 17.7, "Au": 21.0, "Bi": 22.4}}, "ground_state": {"method": "r²SCAN", "program": "our DFT code", "energy_above_hull_meV_per_atom": 87, "magnetic_order": "none"}, "run_times": {"this_property": ["Our DFT code, r²SCAN single point with Bader charges (7 atoms, 624 k-points): 18 s on 16 vCPUs (AMD EPYC)."]}}